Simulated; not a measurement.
{"formula": "Rb2Fe(SO4)2·6H2O", "space_group": "P2_1/c", "property": "effective masses", "method": {"name": "r²SCAN+U without spin–orbit coupling or phonons, as the bare bands' conductivity masses, averaged over each edge's carriers at 300 K", "program": "The DFT code and BoltzTraP2 26.3.1"}, "notes": ["A carrier's mass is the harmonic mean over directions.", "The distance to the next band is the least at one k-point, among the states within 0.1 eV of the edge.", "A density-of-states mass is that of one band with both spins which would hold as many carriers.", "The moments are held in their order, which a real crystal may have lost at 300 K. Another order, even of nearly the same energy, can halve or double a heavy mass.", "Values are capped at 50 mₑ. A heavier mass is only rough, and the interpolation's noise can make it far too light.", "These masses can depend strongly on the U, and with the same U two codes differed by a quarter in one of our tests. Real carriers in such a crystal may hop as small polarons, which are left out.", "The remaining notes are on the crystal's structure and ground state.", "In our tests on oxides, the gap in r²SCAN with a U missed measured ones by 0.5 eV on average, and was about as often too wide as too narrow.", "r²SCAN+U can choose the wrong magnetic order, or give one to a crystal that really has none."], "caution": "Some of these results are doubtful; see the notes after them.", "values": {"electron_mass_mₑ": "over 50", "electron_masses_by_direction_mₑ": {"at 15° from [10−1]": "over 50", "across that direction": "over 50"}, "electron_density_of_states_mass_mₑ": 7.4, "effective_density_of_conduction_states_at_300_K_per_cm3": 5.1e+20, "conduction_bottom_at": "Γ", "distance_to_the_next_conduction_band_of_its_spin_eV": 0.0, "distance_to_the_conduction_bottom_of_the_other_spin_eV": 0.02, "hole_mass_mₑ": "over 50", "hole_masses_by_direction_mₑ": {"at 6° from c": "over 50", "at 6° from the normal to the bc plane": "over 50", "along b": "over 50"}, "hole_density_of_states_mass_mₑ": 23, "effective_density_of_valence_states_at_300_K_per_cm3": 2.7e+21, "valence_top_at": "Γ", "distance_to_the_next_valence_band_of_its_spin_eV": 0.0, "distance_to_the_valence_top_of_the_other_spin_eV": 1.41}, "structure": {"cell": {"a": 6.275, "b": 12.416, "c": 9.17, "beta": 105.29}, "sites": [["Rb", "4e", 0.3457, 0.1506, 0.6299], ["Fe", "2a", 0, 0, 0], ["H", "4e", 0.0133, 0.6891, 0.6529], ["H", "4e", 0.0785, 0.5996, 0.7779], ["H", "4e", 0.0954, 0.1283, 0.2484], ["H", "4e", 0.3235, 0.0971, 0.2165], ["H", "4e", 0.325, 0.645, 0.5274], ["H", "4e", 0.3375, 0.5632, 0.4], ["S", "4e", 0.2711, 0.6377, 0.0971], ["O", "4e", 0.0165, 0.1142, 0.8242], ["O", "4e", 0.0574, 0.6749, 0.1208], ["O", "4e", 0.1702, 0.1182, 0.1684], ["O", "4e", 0.2331, 0.5727, 0.9577], ["O", "4e", 0.2985, 0.569, 0.4968], ["O", "4e", 0.3903, 0.57, 0.2271], ["O", "4e", 0.4118, 0.7322, 0.0878]], "relaxed_in": "r²SCAN+U (U = 2.5 eV on Fe)", "starting_structure": "a calculated one from the Materials Project"}, "ground_state": {"method": "r²SCAN+U", "program": "dft", "energy_above_hull_meV_per_atom": 0, "magnetic_order": "ferromagnetic", "kind_of_order_is_decided_in_this_method": false}, "notes_on_the_results": {"notes": ["Electrons, whose edge lies at Γ: 67 mₑ at 15° from [10−1] and 51 across that direction, with a harmonic mean of 55. Their density-of-states mass, that of one band with both spins which would hold as many carriers as all their valleys do, is 7.45 mₑ. At the edge's own wavevector, the next band of its spin lies 0.05 eV higher. Among the states within 0.1 eV of the edge, that vertical distance falls to zero. The other spin's edge lies about 0.02 eV higher.", "Holes, whose edge lies at Γ: 6300 mₑ at 6° from c, 13000 at 6° from the normal to the bc plane and 46000 along b, with a harmonic mean of 12000. Their density-of-states mass, that of one band with both spins which would hold as many carriers as all their valleys do, is 22.8 mₑ. Two bands of one spin meet at the edge, to within 5 meV. The other spin's edge lies about 1.41 eV lower.", "The remaining notes are on the crystal's structure and ground state.", "The magnetic order is undecided, since the lowest states are too close to rank with confidence."], "on_the_method": {"known_error": "We have no test on magnets or on bands as narrow as its electrons' and holes', whose masses depend strongly on the functional and the U, and whose real carriers often hop as small polarons."}}, "run_times": {"this_property": ["r²SCAN+U single point with band energies, 7 runs (62 atoms, 63 k-points, spin-polarised): from 44 s (bands at 32 k-points) to 4.2 min (bands at 320 k-points) on 16 vCPUs (AMD EPYC), summing to 15 min.", "BoltzTraP2, band interpolation and Boltzmann transport (62 atoms, 10 bands, 301 irreducible k-points): 11 s on 4 vCPUs (AMD EPYC).", "Together these used 4.0 vCPU-hours."]}}